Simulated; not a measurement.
{"formula": "CuPtSbS2", "space_group": "Cmc2_1", "property": "optical response and colour of a metal", "method": {"name": "r²SCAN", "program": "dft", "known_error": "In our tests on 21 metals, its reflectance near 633 nm missed the measured one by 4 percentage points in the median, but by 19 to 28 in copper, TiN and AuAl₂, and in an earlier test by 38 in VN."}, "notes": ["The spectrum is that of independent particles, without local fields or spin–orbit coupling. The free electrons' damping isn't calculated, but taken as 0.1 eV. The transitions between bands are smeared by 0.1 eV, and their lifetimes, which would smooth peaks and dips, are left out.", "A reflectance is a flat surface's at normal incidence, and the colour is that of its mirror reflection in daylight. They and ε are means over polarisations. The film is free-standing and has that mean ε, and the sunlight is AM1.5G. The sphere is far smaller than the wavelength, and a value for a range is a mean over photon energy.", "r²SCAN puts the filled d bands of Cu too high, so any transitions from them begin too low, in a true metal by some tenths of an eV.", "The remaining notes are on the crystal's structure and ground state.", "r²SCAN puts Cu's and Ag's filled d levels too high, so such a compound's gap is typically 0.6 to 1.1 eV too narrow, and can close."], "caution": "Some of these results are doubtful; see the notes after them.", "structure": {"cell": {"a": 3.895, "b": 16.112, "c": 6.098}, "sites": [["Cu", "4a", 0, 0.0511, 0], ["Pt", "4a", 0, 0.3305, 0.012], ["Sb", "4a", 0, 0.2674, 0.4019], ["S", "4a", 0, 0.0792, 0.6331], ["S", "4a", 0, 0.3902, 0.6425]], "relaxed_in": "r²SCAN", "starting_structure": "a calculated one, made by putting other elements into a structure from the Materials Project or the Crystallography Open Database and relaxing it with the learned potential PET-OMat"}, "values": {"unscreened_plasma_energy_of_free_electrons_eV": null, "polarisation_of_plasmon_and_onset": "none, as they are those of the mean ε", "lowest_plasmon_eV": null, "interband_onset_eV": 0.46, "reflectance_percent": {"450 nm": 37, "550 nm": 40, "633 nm": 43, "650 nm": 44}, "permittivity_at_633_nm": {"ε1": 7.0, "ε2": 14}, "interband_ε2": {"0.5 eV": 2.0, "0.75 eV": 10, "1 eV": 19, "1.25 eV": 16, "1.5 eV": 16, "2 eV": 14, "3 eV": 12, "5 eV": 7.9}, "colour_CIELAB": {"L*": 70, "a*": 2, "b*": 3, "C*": 3}, "sunlight_absorbed_by_an_opaque_piece_percent": 56, "daylight_through_a_10_nm_film_percent": 34, "width_of_hyperbolic_range_eV": 0.0, "absorption_of_a_small_sphere_in_water_um2_per_um3": {"400 to 700 nm": 13, "700 to 1350 nm": 4.0}, "mean_interband_ε2_from_800_to_2500_nm": 14}, "ground_state": {"method": "r²SCAN", "program": "dft", "energy_above_hull_meV_per_atom": 0, "magnetic_order": "none"}, "notes_on_the_results": {"notes": ["In this method it is a semimetal, whose few free carriers depend on how the Fermi level is smeared. Their plasma energy comes out about 0.6 eV (0.6 along a, 0.5 along b and 0.6 along c), which is too rough to count as a value, and the plasmon gets none either.", "Up to 8 eV, the mean ε₂ of the transitions between bands has local peaks of 19 at 1.0 eV and 9.2 at 5.7 eV. It first reaches 1 at 0.46 eV.", "At 633 nm, depending on the polarisation, it reflects 44% along a, 44% along b and 41% along c, a contrast of 4 points by the unrounded values.", "Between 0.5 and 5 eV, a small sphere of it in water absorbs with its most prominent peak at 4.05 eV, where its cross-section for each volume is 42 μm² per μm³ and ε is −0.05 + 7.6i for the polarisation that absorbs most. The sphere's plasmon needs ε₁ near −3.5 and a small ε₂.", "From 6.67 eV to 7.49 eV, ε₁ is negative for one polarisation and positive for another, and that is the widest of several such stretches. But to count as hyperbolic it has to be larger in size than ε₂ in both, and no such range is 0.05 eV wide. Within that stretch it comes nearest at 6.95 eV, where ε is 1.2 + 5.2i along a, −1.4 + 6.1i along b and −0.62 + 6.1i along c."]}, "run_times": {"this_property": ["r²SCAN single point with independent-particle optics (10 atoms, 360 k-points, 180-point k-mesh for the optics, 131 bands, k·p interpolation between the k-points): 2.5 min on 4 vCPUs (AMD EPYC)."]}}